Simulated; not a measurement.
{"formula": "Ba3Cr2ZrO9", "space_group": "C2", "property": "band gap and magnetic moments under pressure", "method": {"name": "r²SCAN+U (U = 1 eV on Cr), from cells of slightly less and more volume with the shape and atoms relaxed, at 0 K", "program": "dft", "known_error": "In our tests of r²SCAN on nine mostly stiff crystals without moments, the gap's dE/d ln V was on average 1.0 eV from the measured one and its dE/dP 7 meV per GPa, though a soft crystal's error per GPa can be many times that, and those tests say nothing of a magnet's slopes."}, "notes": ["The remaining notes are on the crystal's structure and ground state.", "r²SCAN+U can choose the wrong magnetic order, or give one to a crystal that really has none.", "With a U, an order of the d orbitals can distort a crystal far more than it really does."], "caution": "Some of these results are doubtful; see the notes after them.", "values": {"gap_slope_with_pressure_meV_per_GPa": -6.4, "gap_slope_with_log_volume_eV": 0.96, "least_direct_gap_slope_with_log_volume_eV": 0.92, "log_moment_slope_with_log_volume": 0.43, "hydrostatic_bulk_modulus_GPa": 151}, "structure": {"cell": {"a": 9.778, "b": 5.708, "c": 6.96, "beta": 90.84}, "sites": [["Ba", "2a", 0, 0, 0], ["Ba", "4c", 0.1672, 0.4998, 0.6738], ["Cr", "4c", 0.1652, 0.4937, 0.1616], ["Zr", "2b", 0, 0.9998, 0.5], ["O", "2a", 0, 0.5063, 0], ["O", "4c", 0.0844, 0.2565, 0.3252], ["O", "4c", 0.0855, 0.7391, 0.3239], ["O", "4c", 0.177, 0.0025, 0.676], ["O", "4c", 0.2454, 0.2657, 0.0071]], "relaxed_in": "r²SCAN+U (U = 1 eV on Cr)", "starting_structure": "a calculated one from the Alexandria database"}, "ground_state": {"method": "r²SCAN+U", "program": "dft", "energy_above_hull_meV_per_atom": 67, "band_gap_eV": 0.74, "magnetic_order": "antiferromagnetic"}, "notes_on_the_results": {"notes": ["With 2% less and more volume (steps of 0.02 in ln V), and the shape and atoms relaxed, in the same magnetic order, the pressure changes by +3.26 and −2.77 GPa, which is a bulk modulus of 151 GPa. Each 1% of volume changes a by 0.30%, b by 0.38% and c by 0.32%, and the angles too.", "The r²SCAN+U gap changes by −16 meV when squeezed and by +23 meV when stretched, so dE/d ln V is 0.96 eV and dE/dP is −6.4 meV per GPa.", "The least direct gap changes by −15 meV when squeezed and by +22 meV when stretched, so its dE/d ln V is 0.92 eV and its dE/dP is −6.1 meV per GPa.", "The integral of the spin density's size, which is 0.31 μB per atom, changes by −0.95% when squeezed and by +0.77% when stretched, so d ln m/d ln V is 0.43.", "A slope of under 1 eV in the volume is within the method's error, so even its sign is unsure.", "The remaining notes are on the crystal's structure and ground state.", "The crystal's relaxation began in space group P-3m1 with 15 atoms in the primitive cell, and didn't keep that symmetry.", "In our tests on oxides of tetravalent or pentavalent Cr, so narrow a gap in r²SCAN with a U was typically a quarter of HSE06's. So it may be several times too narrow, though the only one that we could set against measurement was too wide."]}, "run_times": {"this_property": ["r²SCAN+U relaxation in a fixed cell, 7 runs (30 atoms, 108 k-points, spin-polarised): from 2.2 min (1 step) to 8.3 min (6 steps) on 16 vCPUs, summing to 35 min.", "r²SCAN+U single point with band energies, 3 runs (30 atoms, 108 k-points, bands at 52 k-points, spin-polarised): 2.1 to 2.7 min each on 16 vCPUs (Intel Xeon), summing to 7.2 min.", "Together these used 11 vCPU-hours."]}}